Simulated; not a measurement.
{"formula": "KZn2PuCl8", "space_group": "R-3", "property": "band gap", "method": {"name": "HSE06, without phonons or spin–orbit coupling", "program": "dft", "known_error": "We have no test on such magnets, and in our tests on four magnetic dioxides of actinides HSE06 missed the measured gap by 0.3 eV on average."}, "notes": ["The least direct gap is taken within one spin.", "Spin–orbit coupling, which is left out, splits a partly filled f shell, and may change this gap markedly.", "Coordinates of k are in the reciprocal axes of the conventional cell.", "The remaining notes are on the crystal's structure and ground state.", "A partly filled 5f shell has several states in r²SCAN, and a calculation can end in one that is up to 0.1 eV per atom above the lowest, with another gap and another ranking of the magnetic orders.", "r²SCAN puts the filled 5f levels of plutonium too high and the empty ones too low, so the real gap may be much wider than r²SCAN's, as it was by 1.5 to 2 eV in our tests of three dioxides.", "r²SCAN+rVV10 can choose the wrong magnetic order, or give one to a crystal that really has none."], "caution": "The crystal's structure or ground state is in some doubt; see the notes after the results.", "values": {"band_gap_eV": 3.67, "gap_type": "indirect, but nearly direct", "valence_top_at": "Γ", "conduction_bottom_at": "zone-boundary point k = (0.5, 0, 0.5)", "least_direct_gap_eV": 3.69, "least_direct_gap_at": "zone-boundary point k = (0.5, 0, 0.5)", "band_gap_with_spin_orbit_eV": null}, "structure": {"cell": {"a": 6.332, "c": 27.511}, "sites": [["K", "3a", 0, 0, 0], ["Zn", "6c", 0, 0, 0.2564], ["Pu", "3b", 0, 0, 0.5], ["Cl", "6c", 0, 0, 0.3356], ["Cl", "18f", 0.0088, 0.3206, 0.8918]], "relaxed_in": "r²SCAN+rVV10", "starting_structure": "a calculated one from the Alexandria database"}, "ground_state": {"method": "r²SCAN+rVV10", "program": "dft", "energy_above_hull_meV_per_atom": 63, "band_gap_eV": 1.07, "band_gap_with_spin_orbit_eV": 0.93, "magnetic_order": "ferromagnetic", "kind_of_order_is_decided_in_this_method": false}, "notes_on_the_results": {"notes": ["Both edges belong to the majority spin.", "HSE06 with spin–orbit coupling isn't set up here for magnets. The change that the coupling makes in r²SCAN+rVV10 would leave a gap of 3.53 eV, but what it does to this partly filled shell there needn't hold in HSE06.", "The remaining notes are on the crystal's structure and ground state.", "The ground state's moments on plutonium are the spins alone, without the orbital moments that spin–orbit coupling brings. The real moments on plutonium, and their order, may be quite different, or they may vanish.", "The magnetic order is undecided, since the lowest states are too close to rank with confidence.", "A distortion to a lower symmetry strains the crystal by up to 0.3% and shifts atoms by up to 0.01 Å, which is averaged out in the structure that is given."]}, "run_times": {"this_property": ["HSE06 single point, 2 runs (12 atoms, 32 k-points, spin-polarised): 9.1 to 13 min each on 16 vCPUs (Intel Xeon).", "PBEsol+U single point, 2 runs (12 atoms, 12 k-points, spin-polarised): 20 to 61 s each on 4 vCPUs (Intel Xeon).", "PBEsol+U search for the lowest filling of the orbitals (12 atoms, 12 k-points, spin-polarised, light settings): 63 s on 4 vCPUs (Intel Xeon).", "Together these used 6.0 vCPU-hours."]}}